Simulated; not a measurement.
{"formula": "BaNbRuAs2", "space_group": "I-4m2", "property": "relaxed structure and formation energy", "method": {"name": "r²SCAN", "program": "dft", "known_error": "On compounds other than oxides and halides in our tests, it missed measured formation enthalpies by 0.06 eV per atom and volumes by 1.6% on average. Its competing phases and elements may have used any of our builds. Put on one zero, their energies agreed within 0.13 meV per atom in nine of ten, but about one magnetic run in fifty ended in another state."}, "notes": ["A learned potential took the relaxation's first steps, and DFT finished it. No distortion of lower symmetry was looked for, except any that an order of spins or orbitals brings, so the crystal may be unstable against one.", "The hull is built from a list of measured and predicted phases of these elements, in the same method. Most of those were relaxed by a learned potential and then loosely by DFT, which in a few left the potential's cell as it was.", "In our tests the cohesive energies of 22 transition metals missed by 0.4 eV per atom on average, and a compound carries its elements' errors in proportion.", "The states at the Fermi level are averaged over about 0.1 eV.", "Our list of phases has no other structure of this formula, so none was compared."], "structure": {"cell": {"a": 4.007, "c": 14.042}, "sites": [["Ba", "2a", 0, 0, 0], ["Nb", "2c", 0, 0.5, 0.25], ["Ru", "2d", 0, 0.5, 0.75], ["As", "4e", 0, 0, 0.364]], "relaxed_in": "r²SCAN", "before_relaxation": {"source": "a calculated one from the Alexandria database", "space_group": "I-4m2", "cell": {"a": 4.055, "c": 13.935}, "sites": [["Ba", "2a", 0, 0, 0], ["Nb", "2c", 0, 0.5, 0.25], ["Ru", "2d", 0, 0.5, 0.75], ["As", "4e", 0, 0, 0.3646]]}}, "values": {"formation_energy_eV_per_atom": -0.823, "energy_above_hull_meV_per_atom": 66, "cohesive_energy_eV_per_atom": 4.92, "band_gap_eV": 0.0, "states_at_fermi_level_per_eV_per_atom": 0.51, "unenhanced_sommerfeld_coefficient_mJ_per_K2_per_mol_of_atoms": 1.21, "density_g_per_cm3": 7.09, "volume_Å3_per_atom": 22.55, "magnetic_order": "none", "dimensions_of_bonding": 3, "is_polar": false, "nearest_neighbours_Å": {"Nb–As": 2.56, "Ru–As": 2.56, "Ba–As": 3.42}, "neighbours": {"Ba": "8 As at 3.42 Å [BaAs₈ cube]", "Nb": "4 As at 2.56 Å and 4 Ru at 2.83 Å [NbAs₄ tetrahedron, angles 103 to 113°]", "Ru": "4 As at 2.56 Å and 4 Nb at 2.83 Å [RuAs₄ tetrahedron, angles 103 to 113°]", "As": "2 Nb at 2.56 Å, 2 Ru at 2.56 Å and 4 Ba at 3.42 Å"}, "lowest_mixture_of_other_formulas": [{"formula": "NbRuAs", "space_group": "F-43m", "share_of_atoms": 0.4, "formation_energy_eV_per_atom": -0.602, "structure_is_by_analogy": true}, {"formula": "Ba5As4", "space_group": "Cmce", "share_of_atoms": 0.3, "formation_energy_eV_per_atom": -1.357, "structure_is_by_analogy": true}, {"formula": "BaRu2As2", "space_group": "I4/mmm", "share_of_atoms": 0.167, "formation_energy_eV_per_atom": -0.813, "structure_is_from": "the Materials Project"}, {"formula": "NbAs", "space_group": "I4_1md", "share_of_atoms": 0.133, "formation_energy_eV_per_atom": -0.792, "structure_is_from": "the Materials Project"}], "energy_above_that_mixture_meV_per_atom": 66}, "notes_on_the_results": {"notes": ["Through its 8 As, Ba shares faces with 4 Ba, edges with 4 Ba, 4 Nb and 4 Ru, and corners with 8 Nb and 8 Ru. Through its 4 As, Nb shares edges with 4 Ba and 4 Ru, and corners with 8 Ba and 4 Nb (Nb–As–Nb 103°). Through its 4 As, Ru shares edges with 4 Ba and 4 Nb, and corners with 8 Ba and 4 Ru (Ru–As–Ru 103°).", "The formation energy is relative to bcc Ba, bcc Nb, hcp Ru and black As (not its usual form).", "No lower state came from starting with parallel or opposed spins."]}, "run_times": {"relaxation_and_ground_state": ["The learned potential PET-MAD, first guess at the structure, which DFT may not use (5 atoms): 11 s on 4 vCPUs (AMD EPYC).", "r²SCAN single point, 8 runs: from 6 s (5 atoms, 288 k-points, light settings) to 35 s (10 atoms, 144 k-points, spin-polarised, light settings) on 4 vCPUs, summing to 2.0 min.", "r²SCAN single point (10 atoms, 144 k-points, spin-polarised, light settings): 16 s on 16 vCPUs (AMD EPYC).", "r²SCAN relaxation (5 atoms, 400 k-points, 5 steps): 18 s on 4 vCPUs (AMD EPYC).", "r²SCAN single point with band energies (5 atoms, 400 k-points, bands at 184 k-points): 31 s on 4 vCPUs (Intel Xeon).", "Together these used 16 vCPU-minutes."]}}